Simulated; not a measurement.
{"formula": "LaCrSi2", "space_group": "Cmcm", "property": "electric field gradients and quadrupole couplings", "method": {"name": "r²SCAN", "program": "dft", "known_error": "In our tests on 74 crystals, none a known magnet or with a U, 83 quadrupole couplings lay typically 10% from the measured ones, but small ones can be far off, and in four salts with nearly degenerate d orbitals Fe's Mössbauer splittings were mostly 1.6 to 3 times too large."}, "notes": ["The gradients are for atoms at rest. Vzz is the tensor's principal value of largest size. A coupling is the size of eQVzz/h, for the isotope's tabulated quadrupole moment Q (Stone, IAEA, INDC(NDS)-0833, 2021). A site's number counts its element's sites in the structure's order.", "The gradients are those of the magnetic state, whose order, uneven filling of the orbitals or slight distortion can give a site a gradient or an asymmetry that the structure's symmetry forbids. Where it makes a site's atoms differ, the largest is given. An NQR line leaves out the hyperfine field of that order, which would split it.", "The remaining notes are on the crystal's structure and ground state.", "r²SCAN can give a metal moments that are too large, or that the real one lacks, and can choose the wrong order."], "caution": "Some of these results are doubtful; see the notes after them.", "values": {"sites": {"La": {"Vzz_1e21_V_per_m2": -1.63, "asymmetry": 0.3, "Vzz_axis": "along b", "isotope": "139La", "quadrupole_coupling_size_MHz": 8.11, "highest_NQR_line_MHz": 1.72}, "Cr": {"Vzz_1e21_V_per_m2": 1.38, "asymmetry": 0.16, "isotope": "53Cr", "quadrupole_coupling_size_MHz": 5.01, "highest_NQR_line_MHz": 2.52}, "Si1": {"Vzz_1e21_V_per_m2": 3.7, "asymmetry": 0.25}, "Si2": {"Vzz_1e21_V_per_m2": -2.79, "asymmetry": 0.85}}}, "structure": {"cell": {"a": 4.288, "b": 17.66, "c": 4.175}, "sites": [["La", "4c", 0, 0.1001, 0.25], ["Cr", "4c", 0, 0.7506, 0.25], ["Si", "4c", 0, 0.3294, 0.25], ["Si", "4c", 0, 0.4664, 0.25]], "relaxed_in": "r²SCAN", "starting_structure": "a guess, made by putting other elements into another crystal's structure, and relaxing or resizing it with learned potentials"}, "ground_state": {"method": "r²SCAN", "program": "dft", "energy_above_hull_meV_per_atom": 0, "magnetic_order": "antiferromagnetic"}, "notes_on_the_results": {"notes": ["At Cr, Si1 and Si2, a coarser mesh of k-points may change the gradient by up to a quarter, or by 0.04 × 10²¹ V/m² where it is small.", "Where the asymmetry is near 1, Vzz's sign and axis say little."]}, "run_times": {"this_property": ["r²SCAN single point with electric field gradients, 2 runs (16 atoms, spin-polarised): 36 s (288 k-points) and 90 s (624 k-points) on 16 vCPUs."]}}